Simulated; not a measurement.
{"formula": "RbNpSnTe3", "space_group": "P2_1/m", "property": "orbital make-up of the electronic states", "method": {"name": "r²SCAN+rVV10, with Löwdin's projections of the states", "program": "our DFT code", "known_error": "In our tests on 61 crystals, our DFT code and VASP agreed within 0.05 eV on a centre and 1 point on a share nine times in ten, but another choice of orbitals often changes a share by 10 to 60% of itself, and typically moves a centre by 0.1 eV, or by 0.3 for an early metal's d and 0.7 for a metal's p."}, "notes": ["Our DFT code projects the states on free atoms' orbitals, made orthogonal by Löwdin's method, and our own script averages over energy, so counts and shares are approximate.", "A shell's centre is the mean energy of the middle 80% of its filled states, over all its element's atoms, and its marks are the means around their 10% and 90% points. Its count includes its share of the bonds, so a formally empty shell has one too.", "Energies are from the valence-band top, and states are counted down to −12 eV, or −17 for Rb 4p, Np 6d, Sn 5s, Sn 5p, Te 5s and Te 5p. A shell may have gaps between its marks, so its centre is a mean and needn't be a level. Weight in a distant band can pull a mark far out, and the centre too.", "In reality the 5f states of Np are much changed by spin–orbit coupling and by correlation, which are left out, so their figures are only a rough guide.", "The shares of the highest filled and the lowest empty state are means over any states that are degenerate with them. Those within 0.3 eV can differ, since a flatter band nearby can outweigh that state.", "The rest of the states lies in shells that aren't named, such as most elements' outer s, or in no orbital, as between the atoms. Most metals' empty p shells aren't projected on, so their neighbours' counts and shares take in part of that weight.", "The d shell of Np is wide enough to take in part of the neighbours' states, so its weight in the filled states can be too high.", "These states are calculated without spin–orbit coupling, which would split Rb 4p, Sn 5p and Te 5p, and could mix or swap the make-up of the band edges.", "The remaining notes are on the crystal's structure and ground state.", "A partly filled 5f shell has several states in r²SCAN, and a calculation can end in one that is up to 0.1 eV per atom above the lowest, with another gap and another ranking of the magnetic orders.", "The ground state's moments on neptunium are the spins alone, without the orbital moments that spin–orbit coupling brings. The real moments on neptunium, and their order, may be quite different, or they may vanish.", "The ground state's two gaps alone don't show whether spin–orbit coupling has inverted the bands.", "With moments on an open 5f shell, the gap in r²SCAN+rVV10 was typically one to two thirds of HSE06's in our tests, both without spin–orbit coupling, which may narrow them.", "With spin–orbit coupling a gap in r²SCAN+rVV10 is usually too narrow, unless the bands are inverted, so it needn't be nearer the real one than the gap without.", "r²SCAN+rVV10 can choose the wrong magnetic order, or give one to a crystal that really has none."], "caution": "The crystal's structure or ground state is in some doubt; see the notes after the results.", "structure": {"cell": {"a": 9.399, "b": 4.475, "c": 11.861, "beta": 108.42}, "sites": [["Rb", "2e", 0.2265, 0.25, 0.2749], ["Np", "2e", 0.6373, 0.25, 0.1593], ["Sn", "2e", 0.128, 0.25, 0.5536], ["Te", "2e", 0.1095, 0.25, 0.7882], ["Te", "2e", 0.609, 0.25, 0.8897], ["Te", "2e", 0.6554, 0.25, 0.4332]], "relaxed_in": "r²SCAN+rVV10", "starting_structure": "a calculated one from the Alexandria database"}, "values": {"filled_shells": {"Rb 4p": {"electrons_per_atom": 6.0, "centre_eV": -11.91, "lower_mark_eV": -12.1, "upper_mark_eV": -11.6}, "Np 6d": {"electrons_per_atom": 2.0, "centre_eV": null, "lower_mark_eV": null, "upper_mark_eV": -1.6}, "Np 5f": {"electrons_per_atom": 4.2, "centre_eV": -0.73, "lower_mark_eV": -1.7, "upper_mark_eV": -0.3}, "Sn 5s": {"electrons_per_atom": 1.7, "centre_eV": -6.85, "lower_mark_eV": -10.6, "upper_mark_eV": -1.5}, "Sn 5p": {"electrons_per_atom": 2.2, "centre_eV": null, "lower_mark_eV": null, "upper_mark_eV": -1.6}, "Te 5s": {"electrons_per_atom": 1.7, "centre_eV": -10.98, "lower_mark_eV": -11.9, "upper_mark_eV": -8.8}, "Te 5p": {"electrons_per_atom": 4.5, "centre_eV": -2.42, "lower_mark_eV": -3.9, "upper_mark_eV": -1.3}}, "shares_within_0.3_eV_of_the_valence_band_top_percent": {"Np 5f": 64, "Te 5p": 29, "Np 6d": 3, "Sn 5s": 1, "Sn 5p": 1, "the rest": 2}, "shares_within_0.3_eV_of_the_conduction_band_bottom_percent": {"Sn 5p": 46, "Te 5p": 22, "Sn 5s": 13, "Te 5s": 5, "Np 5f": 3, "Np 6d": 3, "the rest": 8}, "shares_of_the_highest_filled_state_percent": {"Np 5f": 63, "Te 5p": 34, "Np 6d": 2, "the rest": 1}, "shares_of_the_lowest_empty_state_percent": {"Sn 5p": 49, "Te 5p": 18, "Sn 5s": 12, "Te 5s": 8, "Np 5f": 2, "Np 6d": 1, "the rest": 9}, "other_spins_edge_below_the_valence_band_top_eV": 0.56, "other_spins_edge_above_the_conduction_band_bottom_eV": 0.01, "top_and_bottom_have_opposite_spins": true}, "ground_state": {"method": "r²SCAN+rVV10", "program": "our DFT code", "energy_above_hull_meV_per_atom": 32, "magnetic_order": "ferromagnetic", "kind_of_order_is_decided_in_this_method": false}, "notes_on_the_results": {"notes": ["Part of Np 6d lies far down, among the s bands, which pull its lower mark down to −10.7 eV, and can pull its centre too, which comes out at −3.43 eV, so neither is given as a value.", "Part of Sn 5p lies far down, among the s bands, which pull its lower mark down to −10.1 eV, and can pull its centre too, which comes out at −3.80 eV, so neither is given as a value.", "The highest energy at which Rb 4p holds most of the states is −11.64 eV, with no empty range between that and the next filled states.", "The remaining notes are on the crystal's structure and ground state.", "The magnetic order is undecided, since an order that lay near or below parallel spins in rougher runs has no final run on this structure."]}, "run_times": {"this_property": ["Our DFT code, r²SCAN+rVV10 single point with density of states, with its SCF unconverged (24 atoms, 48 k-points, 245-point k-mesh for the density of states, spin-polarised): 24 min on 16 vCPUs (Intel Xeon).", "Our DFT code, r²SCAN+rVV10 single point with density of states (24 atoms, 48 k-points, 245-point k-mesh for the density of states, spin-polarised): 43 min on 32 vCPUs (Intel Xeon).", "Together these used 29 vCPU-hours."]}}